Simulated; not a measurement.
{"formula": "Ga2O3", "space_group": "C2/m", "property": "point defect", "of": {"defect": "Na on Ga's site", "site": ["Ga", "4i", 0.3413, 0, 0.1855]}, "method": {"name": "r²SCAN supercell at one k-point, searched from several starting structures in PBEsol, corrected for its size, and set against HSE06's band edges, with the energies of the states that are stable or nearly so from a larger supercell of 160 atoms", "program": "VASP 6.6.1, with our DFT code for the band edges and the permittivity, and pydefect 0.10.1 for the correction", "known_error": "This sort of defect wasn't checked systematically, but donors' levels deeper than 0.1 eV were 0.4 eV from measured ones on average, and anion vacancies' 0.6 eV, and localised holes were up to 0.8 eV too deep; formation energies were 0.5 eV off for Schottky and Frenkel pairs, nearly all in halides, and a like calculation of neutral oxygen vacancies was 0.8 eV off; those tests had no larger supercell."}, "notes": ["Only the nearest neighbours are listed, so longer bonds may be left out. An element's sites are numbered in the order in which the structure lists them. HSE06 often makes so wide a gap too narrow, by a few tenths of an eV or, in the widest, by over 2 eV, so levels may lie further from one edge or both than is given, and one just inside the true gap may be missed. The edges' error also passes into the formation energies of charged states, and of those with a shallow or localised carrier.", "The remaining notes are on the crystal's structure and ground state.", "The gap in r²SCAN is typically 20 to 30% too narrow, by our tests."], "caution": "Some of these results are doubtful; see the notes after them.", "structure": {"cell": {"a": 12.255, "b": 3.039, "c": 5.808, "beta": 103.81}, "sites": [["Ga", "4i", 0.0905, 0, 0.2948], ["Ga", "4i", 0.3413, 0, 0.1855], ["O", "4i", 0.1642, 0, 0.6092], ["O", "4i", 0.1733, 0, 0.0635], ["O", "4i", 0.4963, 0, 0.7562]], "relaxed_in": "r²SCAN", "starting_structure": "a measured one from the Crystallography Open Database"}, "values": {"host_band_gap_eV": 4.18, "stable_charges": [0, -1, -2], "further_charges_may_be_stable": true, "transition_levels": [{"charges": "0/-1", "above_valence_band_eV": null, "below_conduction_band_eV": null}, {"charges": "-1/-2", "above_valence_band_eV": 1.91, "below_conduction_band_eV": 2.27, "kind": "hole localised at the defect"}], "formation_energy_with_fermi_level_at_valence_band_top_eV": {"0": null, "-1": 5.43, "-2": 7.33}, "formation_energy_with_fermi_level_in_mid_gap_eV": 3.15, "growth_for_these_energies": {"favours_the_defect": "most", "chemical_potentials_from_elements_at_0_K_eV": {"Na": -2.47, "Ga": -3.57}, "in_equilibrium_with": ["O₂ gas at 1000 K and 1 bar", "solid NaGaO₂ from the Materials Project"]}, "unpaired_electrons": {"-1": 1, "-2": 0}, "capture_of_a_carrier": {"charge_before": -1, "captures": "electron", "zero_phonon_line_eV": 2.27, "relaxation_energy_eV": 1.08, "mean_phonon_energy_meV": 55, "huang_rhys_factor": 19.6, "classical_barrier_to_nonradiative_capture_eV": 0.33, "emission_peak_if_radiative_eV": 1.19, "emission_width_at_300_K_eV": 0.65}}, "ground_state": {"method": "r²SCAN", "program": "our DFT code", "energy_above_hull_meV_per_atom": 0, "magnetic_order": "none"}, "notes_on_the_results": {"notes": ["Charges from +2 to −2 were calculated, in a supercell of 80 atoms whose images lie 9.5 Å apart. There, at one mean-value k-point, away from Γ, VASP relaxed 95 defect structures with PBEsol, and then, with r²SCAN, the best at each charge that the defect held. A relaxation stops, often at its first step in the second functional, once it is predicted to gain under 4 meV more in the first or 8 meV in the second, and that gain is counted. One that runs out of steps may have up to 50 meV left. The size correction (after Kumagai and Oba) uses a static permittivity of 10.0 to 12.4 by axis. Each of two sites of Ga had its own search through the charges. The numbers here are for the site Ga2, on which the defect costs least in PBEsol at a charge of −2.", "Aligned by the mean electrostatic potential, HSE06's valence-band top lies 0.85 eV below r²SCAN's, and its conduction-band bottom 0.33 eV above r²SCAN's, whose gap is 3.00 eV with the supercell's settings. Unless it is said below, a deep level stays put while those edges move, so its depth changes by that edge's shift.", "With r²SCAN, VASP also relaxed the states that are stable or nearly so in a larger supercell, of 160 atoms whose images lie 12.2 Å apart, and corrected them likewise. That changed their energies by +0.04 eV at +1, +0.11 eV at 0, +0.01 eV at −1, +0.06 eV at −1 with the hole trapped, −0.01 eV at −1 with the hole trapped in another way and −0.03 eV at −2. The results include those changes, while the structures, the relaxation that follows a capture and any other state's energy are the first cell's. Counting from the valence-band top, the first cell alone gave (+1/−1) unsettled at 0.17 eV; (−1/−2) at 1.95 eV.", "The level (0/−1) isn't given: a further hole may well be held like the one before it, but this method can't show how deeply. At the level (−1/−2) the hole is localised on a single O (one with 2 Ga and 1 Na neighbours). Its energy is taken from the orbital that it empties, in the distorted cell with that orbital filled, since r²SCAN would spread it out, and moves with the valence-band top from r²SCAN to HSE06.", "At a charge of −2, it has 6 O at 2.10 to 2.27 Å, where Ga had 6 O at 1.94 to 2.08 Å. At a charge of +1, with one unpaired electron and 77% of the atoms' spin on three O, it has 5 O at 2.10 to 2.51 Å, where Ga had 6 O at 1.94 to 2.08 Å (of which 1 O is now 2.73 Å away), and lies 0.5 Å off the site, and one O atom has moved 2.1 Å off its site, and two O have formed a bond of 1.36 Å. At a charge of −1 the defect has the localised hole. 79% of its orbital is on one O, with 6% on another O nearby. The first O's 2 bonds to Ga, of 1.79 to 1.88 Å, lengthen by between 0.09 and 0.13 Å, and its bond to Na, of 2.19 Å, lengthens by 0.05 Å.", "At a charge of 0 it or the atoms near it can rearrange, but the best such structure that was found misses being stable by 0.22 eV where it comes nearest: it has 6 O at 2.08 to 2.27 Å, where Ga had 6 O at 1.94 to 2.08 Å, and one O atom has moved 1.6 Å off its site, and two O have formed a bond of 1.51 Å.", "At a charge of −1 the defect can capture an electron from the conduction-band bottom, which frees 2.27 eV. The atoms then move, by 2.5 amu^½ Å in mass-weighted distance, and give 1.08 eV to phonons, so the emission peaks at 1.19 eV. Of that relaxation, 0.36 eV is the correction for the cell's size, mostly for the ions' polarisation beyond it. The motion and its forces are only those within the cell. By the forces that set off that motion, the phonons' mean energy is 55 meV, and so the Huang–Rhys factor is 20. That makes the band 0.57 eV wide at half its height in the cold, and 0.65 eV at 300 K. The two states' parabolas cross 0.33 eV up, which is the classical barrier to capture without light. Any error in HSE06's gap passes into these energies. Stiff modes rule the phonons' mean energy, so the Huang–Rhys factor is a lower bound. In our tests in GaN, this method's emission peaks were 0.15 to 0.9 eV too low.", "The levels on the other site are only for information, and are from r²SCAN's energies in the first supercell, counted from HSE06's valence-band top. On Ga1 it costs 0.58 eV more in mid-gap, and has (+3/+2) at 0.18 eV; (+2/0) at 1.00 eV; (0/−1) unsettled at 1.15 eV; (−1/−2) at 2.27 eV.", "These further numbers aren't settled. A state at a charge of +2 isn't counted, since this method can't put a further, loosely held hole on the same footing as the trapped first one. If it is counted, then by r²SCAN's own states, at +2, +1, 0, −1 and −2, without the trapped one, the metastable (0/−1) lies 0.30 eV above the valence-band top, and (+2/−1) lies 0.39 eV above the valence-band top.", "At a charge of +1, but for the move of the valence-band top to HSE06's, holes are bound hardly more deeply than in the perfect crystal, if at all, and may lie on the host. So that charge isn't counted. By this method a hole also traps itself in the perfect crystal, by 0.67 eV, so no more than the rest of its depth binds it to the defect. Whether a charge more positive than 0 is stable isn't known, since that turns on an energy that this method can't give.", "These numbers aren't settled, and are only for information. With the Fermi level at the valence-band top, the formation energy came out at 5.12 eV at a charge of +1 and 5.21 eV or less at 0. A bound isn't a run's energy, but that of the next charge with a weakly bound carrier added.", "O₂ is taken as no richer than at 1000 K and 1 bar, and all else is at 0 K. With the Fermi level less than 0.51 eV below the conduction-band bottom its energy is below zero, so it would form until it had pushed the Fermi level back.", "This defect has no settled list of stable charges in HSE06 or DD-RSH-CAM, so the functionals aren't compared on those, or on whether it has donor or acceptor levels. Of the levels that can be compared, (−1/−2) differs most: r²SCAN, HSE06 and DD-RSH-CAM put it 46%, 35% and 50% of the way up their gaps, and differ by 15% of the gap. Levels that aren't settled in r²SCAN, HSE06 or DD-RSH-CAM are left out of this comparison, and the functionals may differ more on those. These results aren't independent: each hybrid starts from r²SCAN's structures and spins and tries no other charge, and r²SCAN takes HSE06's band edges.", "Across a series of dopants on Ga's site in this crystal, r²SCAN and HSE06 agree on the trend of the levels that both give as values. Among 8 dopants, 25 pairs of those levels have the same charges and lie at least 5% of the gap apart in some functional, and both put 25 of these pairs in the same order. That leaves out any level that one of them doesn't settle, on which they may agree less. On whether a dopant can turn positive, negative, both or neither anywhere in the gap, they agree for 9 of the 10 whose stable charges both give. DD-RSH-CAM has too few of those levels to be compared."]}, "run_times": {"this_property": ["Our DFT code, r²SCAN single point (10 atoms, 96 k-points): 14 s on 4 vCPUs (Intel Xeon).", "Our DFT code, HSE06 single point with band energies (10 atoms, 72 k-points, bands at 5 k-points): 32 s on 16 vCPUs (Intel Xeon).", "Our DFT code, r²SCAN single point with band energies (10 atoms, 200 k-points, bands at 4 k-points): 5 s on 4 vCPUs (Intel Xeon).", "Our DFT code, r²SCAN DFPT Γ-point phonons, permittivity and Born charges with their ground state (10 atoms, 96 k-points, further k-points of its own for the field's response): 20 s on 16 vCPUs (Intel Xeon).", "pydefect, finite-size charge corrections, 97 runs: 2 to 7 s each on 4 vCPUs (AMD EPYC), summing to 4.5 min.", "Its runs, timed or not, include those on the perfect crystal, and any on an element, but not those behind its hull of competing phases."]}}